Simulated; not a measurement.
{"formula": "Y10RuGa3", "space_group": "P6_3/mmc", "property": "electric field gradients and quadrupole couplings", "method": {"name": "r²SCAN", "program": "dft", "known_error": "In our tests on 74 crystals, 83 quadrupole couplings of various elements lay typically 10% from the measured ones, and within 25% four times in five, though small ones can be far off."}, "notes": ["The gradients are for atoms at rest. Vzz is the tensor's principal value of largest size. A coupling is the size of eQVzz/h, for the isotope's tabulated quadrupole moment Q (Stone, IAEA, INDC(NDS)-0833, 2021). A site's number counts its element's sites in the structure's order."], "caution": "Some of these results are doubtful; see the notes after them.", "values": {"sites": {"Y1": {"Vzz_1e21_V_per_m2": -4.1, "asymmetry": 0.0}, "Y2": {"Vzz_1e21_V_per_m2": 2.6, "asymmetry": 0.34}, "Y3": {"Vzz_1e21_V_per_m2": -5.87, "asymmetry": 0.29}, "Ru": {"Vzz_1e21_V_per_m2": 9.67, "asymmetry": 0.0, "isotope": "101Ru", "quadrupole_coupling_size_MHz": 108, "highest_NQR_line_MHz": 32.3}, "Ga": {"Vzz_1e21_V_per_m2": -4.04, "asymmetry": 0.8, "Vzz_axis": "along c", "isotope": "69Ga", "quadrupole_coupling_size_MHz": 16.7, "highest_NQR_line_MHz": 9.2}}}, "structure": {"cell": {"a": 9.671, "c": 9.335}, "sites": [["Y", "2a", 0, 0, 0], ["Y", "6h", 0.5404, 0.0808, 0.25], ["Y", "12k", 0.2078, 0.4156, 0.0592], ["Ru", "2c", "1/3", "2/3", 0.25], ["Ga", "6h", 0.8786, 0.7572, 0.25]], "relaxed_in": "r²SCAN", "starting_structure": "a guess, made by putting other elements into another crystal's structure, and relaxing or resizing it with learned potentials"}, "ground_state": {"method": "r²SCAN", "program": "dft", "energy_above_hull_meV_per_atom": 39, "magnetic_order": "none"}, "notes_on_the_results": {"notes": ["By Löwdin's projections, Ga's p orbital along the axis of Vzz holds 0.95 electrons, and the two across it 0.83 each on average. These counts move charge from anions to cations, so they compare only between sites with like neighbours, and to about 0.03 electron. In our tests an imbalance of under 0.2 electron followed the gradient poorly.", "At Y1, Y2, Y3 and Ru, a coarser mesh of k-points may change the gradient by up to a quarter, or by 0.04 × 10²¹ V/m² where it is small."]}, "run_times": {"this_property": ["r²SCAN single point with electric field gradients, 2 runs (28 atoms): 8 s (5×5×5 k-mesh) and 11 s (162 k-points) on 16 vCPUs (AMD EPYC).", "r²SCAN single point (28 atoms, 150 k-points): 16 s on 16 vCPUs (AMD EPYC).", "Together these used 9.3 vCPU-minutes."]}}